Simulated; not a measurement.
{"formula": "TaV3Se8", "space_group": "P-6m2", "property": "phonon-limited electrical resistivity", "method": {"name": "An attempt at harmonic phonons and their coupling to each spin's electrons by linear response in PBEsol, without spin–orbit coupling", "program": "dft", "known_error": "It leaves out magnons and disorder of the spins, and in our tests it gave 0.24 to 0.79 times the measured resistivities of seven magnets that are ordered at 300 K, and Fe's current a polarisation of 21%, against 77% measured in a film (arXiv:2412.20531)."}, "notes": ["The second relaxation and the linear response have no dispersion forces.", "It's in PBEsol since we don't run r²SCAN's linear response on magnets.", "The remaining notes are on the crystal's structure and ground state.", "Without a U, r²SCAN+rVV10 can turn an insulating sulfide or selenide with moments into a metal, as r²SCAN did GaV₄S₈ in our tests, though most such metals had no gap in HSE06 either.", "r²SCAN+rVV10 can give a metal moments that are too large, or that the real one lacks, and can choose the wrong order."], "caution": "The crystal's structure or ground state is in some doubt; see the notes after the results.", "structure": {"cell": {"a": 3.374, "c": 25.527}, "sites": [["Ta", "1a", 0, 0, 0], ["V", "1d", "1/3", "2/3", 0.5], ["V", "2h", "1/3", "2/3", 0.2522], ["Se", "2g", 0, 0, 0.4384], ["Se", "2h", "1/3", "2/3", 0.0663], ["Se", "2i", "2/3", "1/3", 0.1905], ["Se", "2i", "2/3", "1/3", 0.3136]], "relaxed_in": "r²SCAN+rVV10", "starting_structure": "a calculated one, made by putting other elements into a structure from the Materials Project or the Crystallography Open Database and relaxing it with the learned potential PET-OMat"}, "values": {"resistivity_300K_microohm_cm": null}, "ground_state": {"method": "r²SCAN+rVV10", "program": "dft", "energy_above_hull_meV_per_atom": 29, "magnetic_order": "ferrimagnetic", "kind_of_order_is_decided_in_this_method": false}, "notes_on_the_results": {"notes": ["No value is given. In PBEsol it has an imaginary harmonic phonon, of 3.6i meV at q = (0.25, 0, 0) in the reciprocal axes of the cell that is given. In this magnetic order the crystal may distort, or be held by its atoms' own motion, or the functional may be wrong. A mode this small can also come from too few k-points. In that phonon, Ta has 64% of the atoms' mean square displacement and Se 35%. That displacement is 75% in the plane of a and b and 25% along c. Of the mean square motion between Ta and its nearest neighbours (Se), 7% is along the bonds and the rest across them. The run stops at the first phonon past about 2.5i meV, so any that it hadn't reached may be more strongly imaginary. For the linear response, the crystal was first relaxed again in PBEsol, where its volume is 6.4% smaller, its cell's proportions change by 2% and its atoms move by up to 0.12 Å. The moments within its atoms' spheres are 44% below the ground state's, and its net moment is 0.80 μB per formula unit, against the ground state's 1.73.", "The remaining notes are on the crystal's structure and ground state.", "Another structure of this formula, one from Alexandria in space group R-3m, lies 12 meV per atom below the crystal.", "The magnetic order is undecided, since the lowest states are too close to rank with confidence."]}, "run_times": {"this_property": ["PBEsol single point (12 atoms, 49 k-points, spin-polarised): 16 s on 4 vCPUs (Intel Xeon).", "PBEsol relaxation, 2 runs (12 atoms, spin-polarised): 34 s (450 k-points, 4 steps) and 39 s (242 k-points, 9 steps) on 16 vCPUs (Intel Xeon).", "PBEsol DFPT electron–phonon coupling with its ground state and Boltzmann resistivity, stopped early after an imaginary phonon (12 atoms, 128 k-points, 16-point q-mesh, spin-polarised): 15 min on 60 vCPUs (Intel Xeon).", "Together these used 15 vCPU-hours."]}}